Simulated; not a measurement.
{"formula": "MgSb", "space_group": "Pbca", "property": "effective masses", "method": {"name": "r²SCAN+rVV10 without spin–orbit coupling or phonons, as the bare bands' conductivity masses, averaged over each edge's carriers at 300 K", "program": "The DFT code and BoltzTraP2 26.3.1", "known_error": "In our tests against HSE06 with spin–orbit coupling, r²SCAN's mean masses were 8% off for the electrons of 12 semiconductors and 13% off for the holes of nine, which were mostly too light."}, "notes": ["A carrier's mass is the harmonic mean over directions.", "The distance to the next band is the least at one k-point, among the states within 0.1 eV of the edge.", "Spin–orbit coupling on its heavy atoms can change the masses markedly.", "Spin–orbit coupling splits a degenerate valence top, and can make the holes' density-of-states mass lighter.", "Coordinates of k are in the reciprocal axes of the conventional cell.", "The remaining notes are on the crystal's structure and ground state.", "Without spin–orbit coupling, a narrow gap in r²SCAN+rVV10 of a compound of Sb, Te, Hg or Tl can be too wide as well as too narrow."], "structure": {"cell": {"a": 6.42, "b": 8.471, "c": 7.898}, "sites": [["Mg", "8c", 0.0144, 0.1001, 0.1872], ["Sb", "8c", 0.167, 0.1069, 0.5499]], "relaxed_in": "r²SCAN+rVV10", "starting_structure": "a calculated one from the Alexandria database"}, "values": {"electron_mass_mₑ": 0.34, "electron_masses_by_direction_mₑ": {"along a": 0.27, "along b": 0.36, "along c": 0.41}, "electron_density_of_states_mass_mₑ": 1.1, "effective_density_of_conduction_states_at_300_K_per_cm3": 3e+19, "conduction_bottom_at": "near k = (0.46, 0, 0.39)", "distance_to_the_next_conduction_band_eV": 0.0, "hole_mass_mₑ": 0.47, "hole_masses_by_direction_mₑ": {"along b": 0.39, "along c": 0.52, "along a": 0.55}, "hole_density_of_states_mass_mₑ": 0.89, "effective_density_of_valence_states_at_300_K_per_cm3": 2.1e+19, "valence_top_at": "zone-boundary point k = (0.5, 0, 0)", "distance_to_the_next_valence_band_eV": 0.0}, "ground_state": {"method": "r²SCAN+rVV10", "program": "dft", "energy_above_hull_meV_per_atom": 48, "magnetic_order": "none"}, "notes_on_the_results": {"notes": ["Two bands meet at the valence top, to within 5 meV."]}, "run_times": {"this_property": ["r²SCAN+rVV10 single point with band energies, 6 runs (16 atoms, 54 k-points): from 9 s (bands at 30 k-points) to 36 s (bands at 320 k-points) on 16 vCPUs (AMD EPYC), summing to 2.2 min.", "r²SCAN+rVV10 single point with band energies (16 atoms, 54 k-points, bands at 2 k-points): 14 s on 4 vCPUs (AMD EPYC).", "BoltzTraP2, band interpolation and Boltzmann transport (16 atoms, 8 bands, 682 irreducible k-points): 17 s on 4 vCPUs (AMD EPYC).", "Together these used 38 vCPU-minutes."]}}